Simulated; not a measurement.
{"series": "Dopants on 2.08% of the O sites of cubic SrTiO₃ (1.0×10²¹ cm⁻³)", "what_changes": "the dopant", "about": "These values are gathered from the members' own records, and the series may have further members that aren't given here. A pair of members is compared in the methods that have both. The methods disagree on it if two put it in opposite orders, each by more than any stated margin, and it's otherwise too close to tell if one is within that margin. Signs are counted likewise. A percentage is null where the mean size is within the margin. Agreement between methods doesn't show that they're right.", "quantities": [{"quantity": "free electrons for each dopant, with holes negative", "methods_and_checks": ["Plane-wave PAW calculations in VASP 6.6.1 (our patched build) of ordered supercells with the undoped lattice, on r²SCAN's structures (with rVV10 in a layered host), with no spin–orbit coupling. Our own script unfolds their bands onto the host's."], "members": [{"member": "H", "HSE06": 1.0, "r²SCAN": 1.0, "TASK": 1.0, "LAK": 1.0}, {"member": "F", "note": "Some starts went lower by distorting the host throughout the cell, and those forms weren't taken.", "HSE06": 1.0, "r²SCAN": 1.0, "TASK": 1.0, "LAK": 1.0}, {"member": "Cl", "note": "Some starts went lower by distorting the host throughout the cell, and those forms weren't taken.", "HSE06": 1.0, "r²SCAN": 1.0, "TASK": 1.0, "LAK": 1.0}], "agreement": {"margin": 0.15, "all methods": {"on_each_member's_sign": {"agree": 3, "disagree": 0}, "on_each_pair's_order": {"agree": 0, "disagree": 0, "too_close_to_tell": 3}}, "r²SCAN against HSE06": {"on_each_member's_sign": {"agree": 3, "disagree": 0}, "on_each_pair's_order": {"agree": 0, "disagree": 0, "too_close_to_tell": 3}, "mean_difference": 0.0, "mean_absolute_difference_as_percent_of_the_mean_size": 0.0, "mean_absolute_difference_in_changes_between_members_as_percent_of_their_mean_size": null}, "TASK against HSE06": {"on_each_member's_sign": {"agree": 3, "disagree": 0}, "on_each_pair's_order": {"agree": 0, "disagree": 0, "too_close_to_tell": 3}, "mean_difference": 0.0, "mean_absolute_difference_as_percent_of_the_mean_size": 0.0, "mean_absolute_difference_in_changes_between_members_as_percent_of_their_mean_size": null}, "LAK against HSE06": {"on_each_member's_sign": {"agree": 3, "disagree": 0}, "on_each_pair's_order": {"agree": 0, "disagree": 0, "too_close_to_tell": 3}, "mean_difference": 0.0, "mean_absolute_difference_as_percent_of_the_mean_size": 0.0, "mean_absolute_difference_in_changes_between_members_as_percent_of_their_mean_size": null}}}, {"quantity": "the change in the gap between the host's band edges, at the undoped lattice, in eV", "methods_and_checks": ["Plane-wave PAW calculations in VASP 6.6.1 (our patched build) of ordered supercells with the undoped lattice, on r²SCAN's structures (with rVV10 in a layered host), with no spin–orbit coupling. Our own script unfolds their bands onto the host's. None of these functionals has the carriers' dynamical screening, which narrows a real doped crystal's gap, and only the hybrid has part of their exchange. The gap's narrowing by carriers missed our check: for Si in β-Ga₂O₃ and Zn in GaAs, HSE06 gave only about 12% of that inferred from measurements, and the meta-GGAs about 5%. For 11 isovalent dopants in tetrahedral hosts and In₂O₃, HSE06's change of gap, with the lattice free, always had the measured sign, and a median error of 0.02 eV, or 18% (15 to 34% in the meta-GGAs). It missed our check on the differences between one host's dopants. The array's shape matters. For 147 dopants in two shapes of cell, scaled to one concentration, r²SCAN's change of gap differed by a median of 0.012 eV (28% of it), and for one in ten by over 0.04 eV, or more than its own size. The edges are the host's own, at R and at Γ, and each is the mean of any states that the dopant splits, at one k-point of the cell. Its own states, a split-off one or another valley may lie further into the gap."], "members": [{"member": "H", "HSE06": 0.124, "r²SCAN": 0.151, "TASK": 0.162, "LAK": 0.15}, {"member": "F", "note": "Some starts went lower by distorting the host throughout the cell, and those forms weren't taken.", "HSE06": 0.109, "r²SCAN": 0.137, "TASK": 0.151, "LAK": 0.135}, {"member": "Cl", "note": "Some starts went lower by distorting the host throughout the cell, and those forms weren't taken.", "HSE06": 0.078, "r²SCAN": 0.11, "TASK": 0.121, "LAK": 0.112}], "agreement": {"margin": 0.01, "all methods": {"on_each_member's_sign": {"agree": 3, "disagree": 0}, "on_each_pair's_order": {"agree": 3, "disagree": 0}}, "r²SCAN against HSE06": {"on_each_member's_sign": {"agree": 3, "disagree": 0}, "on_each_pair's_order": {"agree": 3, "disagree": 0}, "mean_difference": 0.029, "mean_absolute_difference_as_percent_of_the_mean_size": 28.0, "mean_absolute_difference_in_changes_between_members_as_percent_of_their_mean_size": 10.9}, "TASK against HSE06": {"on_each_member's_sign": {"agree": 3, "disagree": 0}, "on_each_pair's_order": {"agree": 3, "disagree": 0}, "mean_difference": 0.041, "mean_absolute_difference_as_percent_of_the_mean_size": 39.5, "mean_absolute_difference_in_changes_between_members_as_percent_of_their_mean_size": 10.9}, "LAK against HSE06": {"on_each_member's_sign": {"agree": 3, "disagree": 0}, "on_each_pair's_order": {"agree": 3, "disagree": 0}, "mean_difference": 0.0287, "mean_absolute_difference_as_percent_of_the_mean_size": 27.7, "mean_absolute_difference_in_changes_between_members_as_percent_of_their_mean_size": 17.4}}}, {"quantity": "the change in the gap once the lattice is free, in eV", "methods_and_checks": ["Plane-wave PAW calculations in VASP 6.6.1 (our patched build) of ordered supercells with the undoped lattice, on r²SCAN's structures (with rVV10 in a layered host), with no spin–orbit coupling. Our own script unfolds their bands onto the host's. None of these functionals has the carriers' dynamical screening, which narrows a real doped crystal's gap, and only the hybrid has part of their exchange. The gap's narrowing by carriers missed our check: for Si in β-Ga₂O₃ and Zn in GaAs, HSE06 gave only about 12% of that inferred from measurements, and the meta-GGAs about 5%. For 11 isovalent dopants in tetrahedral hosts and In₂O₃, HSE06's change of gap, with the lattice free, always had the measured sign, and a median error of 0.02 eV, or 18% (15 to 34% in the meta-GGAs). It missed our check on the differences between one host's dopants. The array's shape matters. For 147 dopants in two shapes of cell, scaled to one concentration, r²SCAN's change of gap differed by a median of 0.012 eV (28% of it), and for one in ten by over 0.04 eV, or more than its own size. The edges are the host's own, at R and at Γ, and each is the mean of any states that the dopant splits, at one k-point of the cell. Its own states, a split-off one or another valley may lie further into the gap. To that is added the undoped host's change of gap, in r²SCAN, under the strain that would free the doped cell."], "members": [{"member": "H", "HSE06": 0.122, "r²SCAN": 0.149, "TASK": 0.16, "LAK": 0.148}, {"member": "F", "note": "Some starts went lower by distorting the host throughout the cell, and those forms weren't taken.", "HSE06": 0.102, "r²SCAN": 0.13, "TASK": 0.144, "LAK": 0.129}, {"member": "Cl", "note": "Some starts went lower by distorting the host throughout the cell, and those forms weren't taken.", "HSE06": 0.041, "r²SCAN": 0.074, "TASK": 0.084, "LAK": 0.076}], "agreement": {"margin": 0.01, "all methods": {"on_each_member's_sign": {"agree": 3, "disagree": 0}, "on_each_pair's_order": {"agree": 3, "disagree": 0}}, "r²SCAN against HSE06": {"on_each_member's_sign": {"agree": 3, "disagree": 0}, "on_each_pair's_order": {"agree": 3, "disagree": 0}, "mean_difference": 0.0293, "mean_absolute_difference_as_percent_of_the_mean_size": 33.2, "mean_absolute_difference_in_changes_between_members_as_percent_of_their_mean_size": 7.4}, "TASK against HSE06": {"on_each_member's_sign": {"agree": 3, "disagree": 0}, "on_each_pair's_order": {"agree": 3, "disagree": 0}, "mean_difference": 0.041, "mean_absolute_difference_as_percent_of_the_mean_size": 46.4, "mean_absolute_difference_in_changes_between_members_as_percent_of_their_mean_size": 6.2}, "LAK against HSE06": {"on_each_member's_sign": {"agree": 3, "disagree": 0}, "on_each_pair's_order": {"agree": 3, "disagree": 0}, "mean_difference": 0.0293, "mean_absolute_difference_as_percent_of_the_mean_size": 33.2, "mean_absolute_difference_in_changes_between_members_as_percent_of_their_mean_size": 11.1}}}, {"quantity": "the Fermi level's depth into the conduction band, in eV", "methods_and_checks": ["Plane-wave PAW calculations in VASP 6.6.1 (our patched build) of ordered supercells with the undoped lattice, on r²SCAN's structures (with rVV10 in a layered host), with no spin–orbit coupling. Our own script unfolds their bands onto the host's. The rise of the absorption edge, or of the Fermi level over the valence edge, missed our check: for 10 donors in oxides and GaN, HSE06's was always above the measured one, by a median of 0.24 eV, or 82%, and the meta-GGAs' by 0.23 to 0.29 eV. It had the right order in 39 of the 41 pairs of one lab's samples that differ by over 0.05 eV. Between two shapes of cell, for 120 donors and acceptors in r²SCAN, the dopant's effect on the Fermi level differed by a median of 0.006 eV (2% of its depth), and for one in ten by over 0.04 eV (9%). Its effect on the mass differed by under 4% of the mass for nine in ten."], "members": [{"member": "H", "HSE06": 0.171, "r²SCAN": 0.148, "TASK": 0.135, "LAK": 0.144}, {"member": "F", "note": "Some starts went lower by distorting the host throughout the cell, and those forms weren't taken.", "HSE06": 0.174, "r²SCAN": 0.15, "TASK": 0.136, "LAK": 0.146}, {"member": "Cl", "note": "Some starts went lower by distorting the host throughout the cell, and those forms weren't taken.", "HSE06": 0.181, "r²SCAN": 0.155, "TASK": 0.142, "LAK": 0.151}], "agreement": {"margin": 0.03, "all methods": {"on_each_member's_sign": {"agree": 3, "disagree": 0}, "on_each_pair's_order": {"agree": 0, "disagree": 0, "too_close_to_tell": 3}}, "r²SCAN against HSE06": {"on_each_member's_sign": {"agree": 3, "disagree": 0}, "on_each_pair's_order": {"agree": 0, "disagree": 0, "too_close_to_tell": 3}, "mean_difference": -0.0243, "mean_absolute_difference_as_percent_of_the_mean_size": 13.9, "mean_absolute_difference_in_changes_between_members_as_percent_of_their_mean_size": null}, "TASK against HSE06": {"on_each_member's_sign": {"agree": 3, "disagree": 0}, "on_each_pair's_order": {"agree": 0, "disagree": 0, "too_close_to_tell": 3}, "mean_difference": -0.0377, "mean_absolute_difference_as_percent_of_the_mean_size": 21.5, "mean_absolute_difference_in_changes_between_members_as_percent_of_their_mean_size": null}, "LAK against HSE06": {"on_each_member's_sign": {"agree": 3, "disagree": 0}, "on_each_pair's_order": {"agree": 0, "disagree": 0, "too_close_to_tell": 3}, "mean_difference": -0.0283, "mean_absolute_difference_as_percent_of_the_mean_size": 16.2, "mean_absolute_difference_in_changes_between_members_as_percent_of_their_mean_size": null}}}, {"quantity": "the electrons' optical mass, in free electron masses", "methods_and_checks": ["Plane-wave PAW calculations in VASP 6.6.1 (our patched build) of ordered supercells with the undoped lattice, on r²SCAN's structures (with rVV10 in a layered host), with no spin–orbit coupling. Our own script unfolds their bands onto the host's. The masses missed our check against measured plasma energies: for 10 pairs of host and dopant, HSE06's median error was 32%, and the meta-GGAs' 19 to 34%. In HSE06, Mo in In₂O₃ got no mass, and counts as a miss. P in Ge was within 1%, Sn in In₂O₃ about 10% too light, C in GaAs 45% too heavy, and Nb in SrTiO₃ 65% too light. Two labs' masses for Al in ZnO themselves differ by a factor of 1.8. Between two shapes of cell, for 120 donors and acceptors in r²SCAN, the dopant's effect on the Fermi level differed by a median of 0.006 eV (2% of its depth), and for one in ten by over 0.04 eV (9%). Its effect on the mass differed by under 4% of the mass for nine in ten."], "members": [{"member": "H", "HSE06": 0.709, "r²SCAN": 0.771, "TASK": 0.795, "LAK": 0.805}, {"member": "F", "note": "Some starts went lower by distorting the host throughout the cell, and those forms weren't taken.", "HSE06": 0.692, "r²SCAN": 0.753, "TASK": 0.777, "LAK": 0.785}, {"member": "Cl", "note": "Some starts went lower by distorting the host throughout the cell, and those forms weren't taken.", "HSE06": 0.686, "r²SCAN": 0.74, "TASK": 0.763, "LAK": 0.772}], "agreement": {"margin": 0.06, "all methods": {"on_each_member's_sign": {"agree": 3, "disagree": 0}, "on_each_pair's_order": {"agree": 0, "disagree": 0, "too_close_to_tell": 3}}, "r²SCAN against HSE06": {"on_each_member's_sign": {"agree": 3, "disagree": 0}, "on_each_pair's_order": {"agree": 0, "disagree": 0, "too_close_to_tell": 3}, "mean_difference": 0.059, "mean_absolute_difference_as_percent_of_the_mean_size": 8.5, "mean_absolute_difference_in_changes_between_members_as_percent_of_their_mean_size": null}, "TASK against HSE06": {"on_each_member's_sign": {"agree": 3, "disagree": 0}, "on_each_pair's_order": {"agree": 0, "disagree": 0, "too_close_to_tell": 3}, "mean_difference": 0.0827, "mean_absolute_difference_as_percent_of_the_mean_size": 11.9, "mean_absolute_difference_in_changes_between_members_as_percent_of_their_mean_size": null}, "LAK against HSE06": {"on_each_member's_sign": {"agree": 3, "disagree": 0}, "on_each_pair's_order": {"agree": 0, "disagree": 0, "too_close_to_tell": 3}, "mean_difference": 0.0917, "mean_absolute_difference_as_percent_of_the_mean_size": 13.2, "mean_absolute_difference_in_changes_between_members_as_percent_of_their_mean_size": null}}}, {"quantity": "the electrons' optical mass over that of the undoped host's rigid bands with as many, less one, in %", "methods_and_checks": ["Plane-wave PAW calculations in VASP 6.6.1 (our patched build) of ordered supercells with the undoped lattice, on r²SCAN's structures (with rVV10 in a layered host), with no spin–orbit coupling. Our own script unfolds their bands onto the host's. Between two shapes of cell, for 120 donors and acceptors in r²SCAN, the dopant's effect on the Fermi level differed by a median of 0.006 eV (2% of its depth), and for one in ten by over 0.04 eV (9%). Its effect on the mass differed by under 4% of the mass for nine in ten."], "members": [{"member": "H", "HSE06": 3.0, "r²SCAN": 5.0, "TASK": 5.0, "LAK": 5.0}, {"member": "F", "note": "Some starts went lower by distorting the host throughout the cell, and those forms weren't taken.", "HSE06": 1.0, "r²SCAN": 3.0, "TASK": 3.0, "LAK": 3.0}, {"member": "Cl", "note": "Some starts went lower by distorting the host throughout the cell, and those forms weren't taken.", "HSE06": 0.0, "r²SCAN": 1.0, "TASK": 1.0, "LAK": 1.0}], "agreement": {"margin": 8.0, "all methods": {"on_each_member's_sign": {"agree": 0, "disagree": 0, "too_close_to_tell": 3}, "on_each_pair's_order": {"agree": 0, "disagree": 0, "too_close_to_tell": 3}}, "r²SCAN against HSE06": {"on_each_member's_sign": {"agree": 0, "disagree": 0, "too_close_to_tell": 3}, "on_each_pair's_order": {"agree": 0, "disagree": 0, "too_close_to_tell": 3}, "mean_difference": 1.67, "mean_absolute_difference_as_percent_of_the_mean_size": null, "mean_absolute_difference_in_changes_between_members_as_percent_of_their_mean_size": null}, "TASK against HSE06": {"on_each_member's_sign": {"agree": 0, "disagree": 0, "too_close_to_tell": 3}, "on_each_pair's_order": {"agree": 0, "disagree": 0, "too_close_to_tell": 3}, "mean_difference": 1.67, "mean_absolute_difference_as_percent_of_the_mean_size": null, "mean_absolute_difference_in_changes_between_members_as_percent_of_their_mean_size": null}, "LAK against HSE06": {"on_each_member's_sign": {"agree": 0, "disagree": 0, "too_close_to_tell": 3}, "on_each_pair's_order": {"agree": 0, "disagree": 0, "too_close_to_tell": 3}, "mean_difference": 1.67, "mean_absolute_difference_as_percent_of_the_mean_size": null, "mean_absolute_difference_in_changes_between_members_as_percent_of_their_mean_size": null}}}, {"quantity": "the lattice's mean linear strain over the dopants' density, in Å³", "methods_and_checks": ["r²SCAN in VASP 6.6.1 (our patched build): the stress of an ordered supercell, relaxed at the undoped lattice, over the host's stiffness. Against measured lattices, for 17 dopants in Si, Ge, diamond, GaAs, GaSb and two oxides, the median error in the strain over the dopants' density was 0.25 Å³, or 9%, with every sign right, which passed our check. In those oxides, Nb's in SrTiO₃ was 1% too large, and Sn's in In₂O₃ 37% too small. It has no layered host."], "members": [{"member": "H", "r²SCAN": 0.29}, {"member": "F", "note": "Some starts went lower by distorting the host throughout the cell, and those forms weren't taken.", "r²SCAN": 0.97}, {"member": "Cl", "note": "Some starts went lower by distorting the host throughout the cell, and those forms weren't taken.", "r²SCAN": 5.17}]}, {"quantity": "the scattering potential for electrons, in eV Å³", "methods_and_checks": ["Plane-wave PAW calculations in VASP 6.6.1 (our patched build) of ordered supercells with the undoped lattice, on r²SCAN's structures (with rVV10 in a layered host), with no spin–orbit coupling. Our own script unfolds their bands onto the host's. The array folds host states near the conduction edge onto each other, and the dopant's self-consistent potential mixes them. The scattering potential is the root-mean-square matrix element between those that first become nearly level, about 0.09 eV from the edge and 0.80 Å⁻¹ apart, times the cell's volume. Where a second band is nearly level at the same wavevector, the mean includes the element with it too, which may be zero by symmetry. In the Born approximation the rate of scattering between them goes as its square. It isn't a mobility, and says nothing of scattering between other states. It's left out where the dopant mixes them strongly with further levels. It hasn't been checked against measurements."], "members": [{"member": "H", "HSE06": 2.0, "r²SCAN": 2.0, "TASK": 2.0, "LAK": 2.0}, {"member": "F", "note": "Some starts went lower by distorting the host throughout the cell, and those forms weren't taken.", "HSE06": 4.0, "r²SCAN": 3.0, "TASK": 3.0, "LAK": 3.0}, {"member": "Cl", "note": "Some starts went lower by distorting the host throughout the cell, and those forms weren't taken.", "HSE06": 13.0, "r²SCAN": 10.0, "TASK": 9.0, "LAK": 10.0}], "agreement": {"margin": 10.0, "all methods": {"on_each_member's_sign": {"agree": 0, "disagree": 0, "too_close_to_tell": 3}, "on_each_pair's_order": {"agree": 0, "disagree": 0, "too_close_to_tell": 3}}, "r²SCAN against HSE06": {"on_each_member's_sign": {"agree": 0, "disagree": 0, "too_close_to_tell": 3}, "on_each_pair's_order": {"agree": 0, "disagree": 0, "too_close_to_tell": 3}, "mean_difference": -1.33, "mean_absolute_difference_as_percent_of_the_mean_size": null, "mean_absolute_difference_in_changes_between_members_as_percent_of_their_mean_size": null}, "TASK against HSE06": {"on_each_member's_sign": {"agree": 0, "disagree": 0, "too_close_to_tell": 3}, "on_each_pair's_order": {"agree": 0, "disagree": 0, "too_close_to_tell": 3}, "mean_difference": -1.67, "mean_absolute_difference_as_percent_of_the_mean_size": null, "mean_absolute_difference_in_changes_between_members_as_percent_of_their_mean_size": null}, "LAK against HSE06": {"on_each_member's_sign": {"agree": 0, "disagree": 0, "too_close_to_tell": 3}, "on_each_pair's_order": {"agree": 0, "disagree": 0, "too_close_to_tell": 3}, "mean_difference": -1.33, "mean_absolute_difference_as_percent_of_the_mean_size": null, "mean_absolute_difference_in_changes_between_members_as_percent_of_their_mean_size": null}}}]}